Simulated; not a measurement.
{"formula": "Ba2Au6GaBi", "space_group": "C2/m", "property": "plasma frequency and Fermi velocity", "method": {"name": "r²SCAN", "program": "The DFT code and BoltzTraP2 26.3.1", "known_error": "In our tests on 28 metals, its plasma frequencies missed the measured ones by 13% in the median and were mostly too high, most of all in the magnets Fe and FeSn, at 1.7 and 2.6 times the measured."}, "notes": ["BoltzTraP2 interpolated the bands from 1663 irreducible k-points. The sums over the Fermi surface are at 300 K, without spin–orbit coupling. The plasma frequency is Drude's, unscreened. All electrons are taken to have one mean free path λ, which isn't calculated. Correlations that make electrons heavier are left out."], "values": {"plasma_frequency_eV": 3.63, "rms_fermi_velocity_1e5_m_per_s": 5.54, "resistivity_times_mean_free_path_1e-16_ohm_m2": 23.1, "lowest_plasma_frequency_eV": 2.3, "highest_plasma_frequency_eV": 4.69, "resistivity_times_mean_free_path_along_best_axis_1e-16_ohm_m2": 15.0, "resistivity_times_mean_free_path_along_worst_axis_1e-16_ohm_m2": 45.5}, "structure": {"cell": {"a": 13.164, "b": 5.758, "c": 9.323, "beta": 131.52}, "sites": [["Ba", "4i", 0.2415, 0, 0.7025], ["Au", "4i", 0.2451, 0, 0.0955], ["Au", "8j", 0.0112, 0.2535, 0.7868], ["Ga", "2a", 0, 0, 0], ["Bi", "2d", 0, 0.5, 0.5]], "relaxed_in": "r²SCAN", "starting_structure": "a calculated one from the Alexandria database"}, "ground_state": {"method": "r²SCAN", "program": "dft", "energy_above_hull_meV_per_atom": 121, "magnetic_order": "none"}, "notes_on_the_results": {"notes": ["The plasma frequency is 4.69 eV at 5° from c, 3.48 along b and 2.30 at 5° from the normal to the bc plane, with a root mean square of 3.63. On their own k-mesh, these sums have 0.43 states per eV and atom at the Fermi level.", "The resistivity times λ is 15.0 × 10⁻¹⁶ Ω m² at 6° from c, 24.4 along b and 45.5 at 6° from the normal to the bc plane, with a harmonic mean of 23.1."]}, "run_times": {"this_property": ["r²SCAN single point with band energies, 8 runs (10 atoms, 180 k-points): from 23 s (bands at 82 k-points) to 77 s (bands at 831 k-points) on 16 vCPUs, summing to 6.1 min.", "BoltzTraP2, band interpolation and Boltzmann transport, 4 runs (10 atoms, 5 bands): from 4 s (82 irreducible k-points) to 13 s (1,663 irreducible k-points) on 4 vCPUs (AMD EPYC), summing to 26 s.", "Together these used 99 vCPU-minutes."]}}